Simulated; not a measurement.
{"formula": "NaSmS2", "space_group": "R-3m", "property": "orbital make-up of the electronic states", "method": {"name": "r²SCAN, with Löwdin's projections of the states", "program": "our DFT code", "known_error": "In our tests on 61 crystals, our DFT code and VASP agreed within 0.05 eV on a centre and 1 point on a share nine times in ten, but another choice of orbitals often changes a share by 10 to 60% of itself, and typically moves a centre by 0.1 eV, or by 0.3 for an early metal's d and 0.7 for a metal's p."}, "notes": ["Our DFT code projects the states on free atoms' orbitals, made orthogonal by Löwdin's method, and our own script averages over energy, so counts and shares are approximate.", "A shell's centre is the mean energy of the middle 80% of its filled states, over all its element's atoms, and its marks are the means around their 10% and 90% points. Its count includes its share of the bonds, so a formally empty shell has one too.", "Energies are from the valence-band top, and states are counted down to −17 eV. A shell may have gaps between its marks, so its centre is a mean and needn't be a level. Weight in a distant band can pull a mark far out, and the centre too.", "The shares of the highest filled and the lowest empty state are means over any states that are degenerate with them. Those within 0.3 eV can differ, since a flatter band nearby can outweigh that state.", "The rest of the states lies in shells that aren't named, such as most elements' outer s, or in no orbital, as between the atoms. Most metals' empty p shells aren't projected on, so their neighbours' counts and shares take in part of that weight.", "The d shell of Sm is wide enough to take in part of the neighbours' states, so its weight in the filled states can be too high.", "The remaining notes are on the crystal's structure and ground state.", "Sm is calculated as trivalent, with its 4f electrons held in the core, so their moment and levels are left out. Its PAW file is pslibrary's, regenerated with an added f projector that was set by agreement with VASP.", "Sm's empty 4f level may really lie below the conduction band, and narrow the gap.", "The gap in r²SCAN is usually too narrow, unless a real 4f level lies inside it."], "caution": "The crystal's structure or ground state is in some doubt; see the notes after the results.", "structure": {"cell": {"a": 4.063, "c": 19.901}, "sites": [["Na", "3a", 0, 0, 0], ["Sm", "3b", 0, 0, 0.5], ["S", "6c", 0, 0, 0.2443]], "relaxed_in": "r²SCAN", "starting_structure": "a calculated one from the Materials Project"}, "values": {"filled_shells": {"Sm 5d": {"electrons_per_atom": 1.8, "centre_eV": null, "lower_mark_eV": null, "upper_mark_eV": -1.0}, "S 3p": {"electrons_per_atom": 4.9, "centre_eV": -1.39, "lower_mark_eV": -2.5, "upper_mark_eV": -0.4}}, "shares_within_0.3_eV_of_the_valence_band_top_percent": {"S 3p": 96, "Sm 5d": 2, "the rest": 2}, "shares_within_0.3_eV_of_the_conduction_band_bottom_percent": {"Sm 5d": 80, "S 3p": 10, "the rest": 10}, "shares_of_the_highest_filled_state_percent": {"S 3p": 99, "the rest": 1}, "shares_of_the_lowest_empty_state_percent": {"Sm 5d": 81, "S 3p": 8, "the rest": 10}}, "ground_state": {"method": "r²SCAN", "program": "our DFT code", "energy_above_hull_meV_per_atom": 0, "magnetic_order_without_4f_moments": "none"}, "notes_on_the_results": {"notes": ["Part of Sm 5d lies far down, among the s bands, which pull its lower mark down to −10.7 eV, and can pull its centre too, which comes out at −2.67 eV, so neither is given as a value.", "The remaining notes are on the crystal's structure and ground state.", "Learned potentials relaxed some other structures of this formula and put them higher, and DFT didn't calculate them, so one may still be lower."]}, "run_times": {"this_property": ["Our DFT code, r²SCAN single point with density of states (4 atoms, 7×7×7 k-mesh, 16×16×16 k-mesh for the density of states): 19 s on 4 vCPUs (AMD EPYC)."]}}